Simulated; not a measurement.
{"formula": "Tl2HgSnCl4", "space_group": "C2/m", "property": "relaxed structure and formation energy", "method": {"name": "r²SCAN+rVV10", "program": "our DFT code"}, "notes": ["A learned potential took the relaxation's first steps, and DFT finished it. No distortion of lower symmetry was looked for, except any that an order of spins or orbitals brings, so the crystal may be unstable against one.", "The values with spin–orbit coupling rest on a further run, with no atom moved. All the others leave it out. In our tests on six compounds, our DFT code and VASP differed by 0.01 eV per atom on average in the coupling's effect on the formation energy.", "The hull is built from a list of measured and predicted phases of these elements, in the same method. Most of those were relaxed by a learned potential and then loosely by DFT, which in a few left the potential's cell as it was.", "Without spin–orbit coupling, which lowers free atoms of Tl, Pb, Bi and Po, the cohesive energy is too high.", "A label such as Cl1 counts that element's sites, in the structure's order.", "Our list of phases has no other structure of this formula, so none was compared.", "Without spin–orbit coupling, the gap in r²SCAN+rVV10 of a halide of Tl or Pb is typically about 10% too narrow.", "With spin–orbit coupling a gap in r²SCAN+rVV10 is usually too narrow, so it needn't be nearer the real one than the gap without."], "structure": {"cell": {"a": 12.806, "b": 4.343, "c": 8.909, "beta": 110.51}, "sites": [["Tl", "4i", 0.3072, 0, 0.7966], ["Hg", "2a", 0, 0, 0], ["Sn", "2d", 0, 0.5, 0.5], ["Cl", "4i", 0.1252, 0, 0.4369], ["Cl", "4i", 0.3544, 0, 0.18]], "relaxed_in": "r²SCAN+rVV10", "before_relaxation": {"source": "a calculated one from the Alexandria database", "space_group": "C2/m", "cell": {"a": 14.04, "b": 4.352, "c": 9.061, "beta": 111.5}, "sites": [["Tl", "4i", 0.2947, 0, 0.7905], ["Hg", "2a", 0, 0, 0], ["Sn", "2d", 0, 0.5, 0.5], ["Cl", "4i", 0.1174, 0, 0.4366], ["Cl", "4i", 0.3528, 0, 0.1842]]}}, "values": {"formation_energy_eV_per_atom": -1.021, "energy_above_hull_meV_per_atom": 57, "cohesive_energy_eV_per_atom": 2.79, "band_gap_eV": 1.86, "gap_is_direct": false, "least_direct_gap_eV": 2.1, "density_g_per_cm3": 6.22, "volume_Å3_per_atom": 29.01, "magnetic_order": "none", "formation_energy_with_spin_orbit_eV_per_atom": -0.966, "band_gap_with_spin_orbit_eV": 1.7, "least_direct_gap_with_spin_orbit_eV": 1.94, "dimensions_of_bonding": 3, "is_polar": false, "nearest_neighbours_Å": {"Sn–Cl": 2.81, "Tl–Cl": 3.06, "Tl–Hg": 3.31}, "neighbours": {"Tl": "6 Cl at 3.06 to 3.33 Å and 2 Hg at 3.31 Å", "Hg": "4 Tl at 3.31 Å", "Sn": "6 Cl (2 at 2.81 and 4 at 2.87 Å) [SnCl₆ octahedron, angles 82 to 98°]", "Cl1": "2 Sn at 2.87 Å (98° apart) and 3 Tl (1 at 3.24 and 2 at 3.33 Å)", "Cl2": "1 Sn at 2.81 Å and 3 Tl (2 at 3.06 and 1 at 3.25 Å)"}, "lowest_mixture_of_other_formulas": [{"formula": "Tl3SnCl5", "space_group": "P4_1", "share_of_atoms": 0.675, "formation_energy_eV_per_atom": -1.229, "structure_is_by_analogy": true}, {"formula": "TlSn2Cl5", "space_group": "I4/mcm", "share_of_atoms": 0.2, "formation_energy_eV_per_atom": -1.239, "structure_is_by_analogy": true}, {"formula": "Hg", "share_of_atoms": 0.125}], "energy_above_that_mixture_meV_per_atom": 57}, "notes_on_the_results": {"notes": ["Through its 6 Cl, Tl shares edges with 6 Tl and 3 Sn, and corners with 3 Sn. Through its 6 Cl, Sn shares edges with 6 Tl and 2 Sn, and corners with 6 Tl. That count leaves out Hg.", "The formation energy is relative to hcp Tl, solid Hg, grey Sn and Cl₂ molecules.", "No moments survive from a start with parallel spins.", "The band gap is indirect, from Γ to the zone-boundary point k = (0.5, 0.5, −0.5). The least direct gap lies at the zone-boundary point k = (0.5, 0.5, −0.5). Here k is in the reciprocal axes of the conventional cell."], "on_the_method": {"known_error": "On compounds with a large volume per atom in our tests, it missed measured formation enthalpies by 0.06 eV per atom and volumes by 1.7% on average. Its competing phases and elements may have used any of our builds. Put on one zero, their energies agreed within 0.13 meV per atom in nine of ten, but about one magnetic run in fifty ended in another state."}}, "run_times": {"relaxation_and_ground_state": ["The learned potential PET-MAD, first guess at the structure, which DFT may not use (8 atoms): 14 s on 4 vCPUs (Intel Xeon).", "Our DFT code, r²SCAN+rVV10 single point, 2 runs (8 atoms): 6 s (30 k-points) and 12 s (36 k-points, spin-polarised) on 4 vCPUs (Intel Xeon).", "Our DFT code, r²SCAN+rVV10 relaxation (8 atoms, 36 k-points, 8 steps): 20 s on 4 vCPUs (Intel Xeon).", "Our DFT code, r²SCAN+rVV10 relaxation (8 atoms, 200 k-points, 2 steps): 9 s on 16 vCPUs (Intel Xeon).", "Our DFT code, r²SCAN+rVV10 single point with band energies (8 atoms, 36 k-points, bands at 88 k-points): 6 s on 16 vCPUs (Intel Xeon).", "Our DFT code, r²SCAN+rVV10 single point with band energies, 2 runs (8 atoms, 36 k-points): 7 s (bands at 15 k-points) and 10 s (bands at 27 k-points) on 4 vCPUs (Intel Xeon).", "Our DFT code, r²SCAN+rVV10+SOC single point with band energies, 2 runs (8 atoms, 30 k-points): 11 s (bands at 8 k-points) and 11 s (with a search for the band edges over many further k-points) on 16 vCPUs (Intel Xeon).", "Together these used 14 vCPU-minutes."]}}